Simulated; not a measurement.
{"formula": "AcVO4", "space_group": "I4_1/amd", "property": "relaxed structure and formation energy", "method": {"name": "r²SCAN", "program": "dft", "known_error": "On oxides and halides in our tests, it missed measured formation enthalpies by 0.07 eV per atom and volumes by 1% on average."}, "notes": ["A learned potential took the relaxation's first steps, and DFT finished it. No distortion of lower symmetry was looked for, except any that an order of spins or orbitals brings, so the crystal may be unstable against one.", "The values with spin–orbit coupling rest on a further run, with no atom moved. All the others leave it out.", "The hull is built from a list of measured and predicted phases of these elements, in the same method. Most of those were relaxed by a learned potential and then loosely by DFT, which in a few left the potential's cell as it was.", "In our tests the cohesive energies of 22 transition metals missed by 0.4 eV per atom on average, and a compound carries its elements' errors in proportion.", "The formation energy is relative to fcc Ac, bcc V and O₂ molecules.", "Our list of phases has no other structure of this formula, so none was compared.", "Actinium has no stable isotope, so this crystal is radioactive.", "In our tests on thirteen oxides of pentavalent V, the gap in r²SCAN was from 13% narrower than the measured one to 30% wider, and more often wider."], "structure": {"origin_choice": 2, "cell": {"a": 7.644, "c": 6.712}, "sites": [["Ac", "4a", 0, 0.75, 0.125], ["V", "4b", 0, 0.25, 0.375], ["O", "16h", 0, 0.0763, 0.2135]], "relaxed_in": "r²SCAN", "before_relaxation": {"source": "a calculated one, made by putting other elements into a structure from the Materials Project or the Crystallography Open Database and relaxing it with the learned potential PET-OMat", "space_group": "I4_1/amd", "origin_choice": 2, "cell": {"a": 7.715, "c": 6.764}, "sites": [["Ac", "4a", 0, 0.75, 0.125], ["V", "4b", 0, 0.25, 0.375], ["O", "16h", 0, 0.0752, 0.2106]]}}, "values": {"formation_energy_eV_per_atom": -3.292, "energy_above_hull_meV_per_atom": 0, "cohesive_energy_eV_per_atom": 6.55, "band_gap_eV": 3.52, "gap_is_direct": false, "least_direct_gap_eV": 3.59, "density_g_per_cm3": 5.79, "volume_Å3_per_atom": 16.34, "magnetic_order": "none", "formation_energy_with_spin_orbit_eV_per_atom": -3.289, "band_gap_with_spin_orbit_eV": 3.51, "least_direct_gap_with_spin_orbit_eV": 3.59, "dimensions_of_bonding": 3, "is_polar": false, "nearest_neighbours_Å": {"V–O": 1.71, "Ac–O": 2.56}, "neighbours": {"Ac": "8 O (4 at 2.56 and 4 at 2.63 Å) [distorted AcO₈ triangular dodecahedron]", "V": "4 O at 1.71 Å [VO₄ tetrahedron, angles 102 to 114°]", "O": "1 V at 1.71 Å and 2 Ac at 2.56 and 2.63 Å"}, "shortest_distances_of_other_pairs_Å": {"Ac–V": 3.36}, "lowest_mixture_of_other_formulas": [{"formula": "AcV3O9", "space_group": "C222_1", "share_of_atoms": 0.722, "formation_energy_eV_per_atom": -2.839, "structure_is_from": "Alexandria"}, {"formula": "Ac2O3", "space_group": "P-3m1", "share_of_atoms": 0.278, "formation_energy_eV_per_atom": -3.6, "structure_is_from": "the Materials Project"}], "energy_above_that_mixture_meV_per_atom": -241}, "notes_on_the_results": {"notes": ["Through its 8 O, Ac shares edges with 4 Ac and 2 V, and corners with 4 V. Through its 4 O, V shares edges with 2 Ac, and corners with 4 Ac.", "The relaxed crystal is itself among the listed phases, one built by analogy with a form of LaVO₄.", "No moments survive from a start with parallel spins.", "The band gap is indirect, from the zone-boundary point k = (0.5, 0, 0.5) to Γ. The least direct gap lies at Γ. Here k is in the reciprocal axes of the conventional cell."]}, "run_times": {"relaxation_and_ground_state": ["r²SCAN single point, 3 runs (12 atoms): from 5 s (3×3×3 k-mesh) to 26 s (45 k-points, spin-polarised) on 4 vCPUs, summing to 46 s.", "r²SCAN relaxation (12 atoms, 45 k-points, 6 steps): 46 s on 4 vCPUs (Intel Xeon).", "r²SCAN single point with band energies, 2 runs (12 atoms, 45 k-points): 12 s (bands at 37 k-points) and 12 s (bands at 8 k-points) on 4 vCPUs.", "r²SCAN+SOC single point with band energies (12 atoms, 3×3×3 k-mesh, bands at 10 k-points): 45 s on 4 vCPUs (AMD EPYC).", "Together these used 11 vCPU-minutes."]}}